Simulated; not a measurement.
{"formula": "LaZn", "space_group": "Pnma", "property": "relaxed structure and formation energy", "method": {"name": "r²SCAN", "program": "dft", "known_error": "On alloys and other crystals with few anions or none in our tests, it missed measured formation enthalpies by 0.05 eV per atom and volumes by 1.5% on average. Its competing phases and elements may have used any of our builds. Put on one zero, their energies agreed within 0.13 meV per atom in nine of ten, but about one magnetic run in fifty ended in another state."}, "notes": ["DFT took every step of the relaxation. No distortion of lower symmetry was looked for, except any that an order of spins or orbitals brings, so the crystal may be unstable against one.", "The hull is built from a list of measured and predicted phases of these elements, in the same method. Most of those were relaxed by a learned potential and then loosely by DFT, which in a few left the potential's cell as it was.", "The states at the Fermi level are averaged over about 0.1 eV.", "The formation energy is relative to double hcp La and hcp Zn."], "structure": {"cell": {"a": 8.82, "b": 4.474, "c": 5.505}, "sites": [["La", "4c", 0.1765, 0.25, 0.0696], ["Zn", "4c", 0.0209, 0.25, 0.5857]], "relaxed_in": "r²SCAN", "before_relaxation": {"source": "a calculated one from the Alexandria database", "space_group": "Pnma", "cell": {"a": 8.872, "b": 4.458, "c": 5.539}, "sites": [["La", "4c", 0.183, 0.25, 0.1009], ["Zn", "4c", 0.0219, 0.25, 0.6089]]}}, "values": {"formation_energy_eV_per_atom": -0.298, "energy_above_hull_meV_per_atom": 31, "cohesive_energy_eV_per_atom": 3.0, "band_gap_eV": 0.0, "states_at_fermi_level_per_eV_per_atom": 0.65, "unenhanced_sommerfeld_coefficient_mJ_per_K2_per_mol_of_atoms": 1.53, "density_g_per_cm3": 6.25, "volume_Å3_per_atom": 27.15, "magnetic_order": "none", "dimensions_of_bonding": 3, "is_polar": false, "nearest_neighbours_Å": {"Zn–Zn": 2.46, "La–Zn": 3.0}, "neighbours": {"La": "7 Zn at 3.00 to 3.48 Å and 6 La (4 at 3.78 and 2 at 3.91 Å)", "Zn": "2 Zn at 2.46 Å (131° apart) and 7 La at 3.00 to 3.48 Å"}, "lowest_mixture_of_other_formulas": [{"formula": "LaZn2", "space_group": "Imma", "share_of_atoms": 0.5, "formation_energy_eV_per_atom": -0.4, "structure_is_from": "the Materials Project"}, {"formula": "La2Zn", "space_group": "I4/mmm", "share_of_atoms": 0.5, "formation_energy_eV_per_atom": -0.242, "structure_is_by_analogy": true}], "energy_above_that_mixture_meV_per_atom": 23}, "measured": ["Measured on LaZn (B2, Pm-3m): band gap 0 eV (a metal, no gap).", "Measured on LaZn (Pm-3m): formation enthalpy -59.99 kJ/mol (powder, 298 K, solution calorimetry in liquid tin).", "Measured on LaZn (Pm-3m): formation enthalpy -60 kJ/mol (give or take 0.053, at 298 K, by solution calorimetry in tin).", "Measured on LaZn (Pm-3m): volume 26.37 Å³/atom (diffraction)."], "notes_on_the_results": {"notes": ["The crystal lies 31 meV per atom above another structure of this formula, a measured one (COD 9008827) in space group Pm-3m. That structure has a formation energy of −0.329 eV per atom and 26.5 Å³ per atom, and is listed with 2 atoms in its primitive cell. On its own mesh of k-points, that structure's gap is zero in r²SCAN.", "No lower state came from starting with parallel or opposed spins."]}, "run_times": {"relaxation_and_ground_state": ["The learned potential PET-MAD, first guess at the structure, which DFT may not use (8 atoms): 11 s on 4 vCPUs (Intel Xeon).", "r²SCAN single point, 21 runs (8 atoms): from 9 s (144 k-points, light settings) to 89 s (160 k-points, spin-polarised, light settings) on 4 vCPUs (Intel Xeon), summing to 9.1 min.", "r²SCAN single point, 4 runs (16 atoms, spin-polarised, light settings): from 7 s (72 k-points) to 24 s (90 k-points) on 16 vCPUs, summing to 73 s.", "r²SCAN relaxation, 5 runs (8 atoms): from 6 s (200 k-points, 4 steps) to 27 s (200 k-points, spin-polarised, 12 steps) on 16 vCPUs, summing to 83 s.", "r²SCAN relaxation (8 atoms, 90 k-points, 5 steps): 22 s on 4 vCPUs (Intel Xeon).", "r²SCAN single point with band energies (8 atoms, 210 k-points, bands at 210 k-points): 14 s on 16 vCPUs (Intel Xeon).", "Together these used 84 vCPU-minutes."]}}